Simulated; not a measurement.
{"material": "amorphous Al₈₄Hf₁₆ oxide", "family": "amorphous high-κ oxides", "design": {"base": "Al", "second": "Hf", "second_percent": 16, "third": null, "third_percent": 0, "fourth": null, "fourth_percent": 0, "nitrogen": 0}, "nominal_atomic_percent": {"Al": 32.56, "Hf": 6.2, "O": 61.24}, "method": "One cell of this glass, which learned potentials quenched from the melt and DFT then relaxed. One cell's values scatter about the glass's. Springs kept the hot anions from pairing. So fast a quench leaves more disorder than a real glass has, and the composition may really crystallise or unmix. VASP then calculated the cells in r²SCAN+rVV10 at one k-point, without spin. A learned potential proposes how the ions follow a strain or a field, and directions in which it slides are pinned. That can leave one cell's modulus a fifth too high. The moduli are Voigt's averages, an upper bound. Neighbours are counted within 1.32 times the cation's usual distance to its three nearest anions, and their means are over the cations. The mean bond length averages each kind of bond's median. The formation energy is from the elements' crystals and molecules, with no correction. The electrons' responses are plain r²SCAN's. The spectrum is of independent electrons on a finer mesh, with the empty bands raised by HSE06's shift. Tauc's line is fitted where α is 30,000 to 200,000 per cm, and no gap is given where it ends well below the cells' lowest transitions. The index is at 633 nm, from ε∞ in a finite field, with that spectrum's dispersion.", "check_against_measurements": {"summary": "Against measurements on dense films and bulk glasses of oxides and oxynitrides, this method's mean error, and its root-mean-square error in a change, were: density 1% low and 5% (45 cases); Young's modulus 18% low and 21% (29 cases); index 1% high and 3% (34 cases); dielectric constant κ 3% low and 37% (76 cases); Tauc gap 13% low and 23% (31 cases, and 1 with no value). Over amorphous materials of all sorts, they were 1% high and 2% for 50 bond lengths, and 1% high and 13% for 53 coordination numbers. No formation energy or thermal conductivity was compared.", "properties": {"density": {"bar": "met", "least_change_taken_as_resolved": "12%"}, "Young's modulus": {"bar": "missed, with an error in a change of 21% (23% among films), against a bar of 11% and 64% for predicting no change", "least_change_taken_as_resolved": "26%"}, "refractive index": {"bar": "missed, with an error in a change of 4.1% among films, against a bar of 3.5% and 19% for predicting no change", "least_change_taken_as_resolved": "7%"}, "dielectric constant κ": {"bar": "missed, with an error in a change of 37% (45% among films), against a bar of 15% and 90% for predicting no change", "least_change_taken_as_resolved": "57%"}, "Tauc gap": {"bar": "missed, with an error in a change of 23%, against a bar of 9% and 39% for predicting no change", "least_change_taken_as_resolved": "26%"}, "mean bond length": {"bar": "missed, with an error in a change of 2.7% among films, against a bar of 2% and 22% for predicting no change", "least_change_taken_as_resolved": "4%"}, "mean coordination number": {"bar": "missed, with an error in a change of 13% (15% among films), against a bar of 10% and 69% for predicting no change", "least_change_taken_as_resolved": "17%"}}}, "atoms_in_the_cell": {"Al": 32, "Hf": 6, "O": 60}, "density_g_per_cm3": 4.304, "youngs_modulus_gpa": 167.268, "mean_coordination": 4.789, "mean_bond_length_angstrom": 1.865, "formation_energy_ev_per_atom": -3.321, "static_dielectric_constant": 8.919, "refractive_index": 1.733, "tauc_gap_ev": 5.882, "bulk_modulus_gpa": 123.229, "shear_modulus_gpa": 65.658, "electronic_dielectric_constant": 2.95, "hse06_gap_between_levels_at_gamma_ev": 5.238, "failures": [], "structure_from_the_learned_potential": {"cubic_cell_side_angstrom": 10.386, "positions_angstrom": {"Al": [[6.384, 1.063, 3.014], [2.745, 5.368, 4.839], [0.261, 6.762, 9.741], [4.734, 9.27, 1.809], [0.731, 9.573, 8.279], [0.12, 9.601, 2.963], [8.066, 7.487, 8.875], [5.509, 6.783, 3.317], [3.061, 2.56, 5.833], [0.492, 4.135, 3.23], [1.163, 6.861, 2.334], [1.477, 10.28, 5.731], [8.264, 7.862, 4.57], [3.32, 4.697, 1.943], [5.409, 8.921, 9.294], [8.225, 3.043, 4.487], [5.05, 1.533, 8.025], [4.413, 0.089, 5.252], [7.233, 9.8, 6.779], [9.308, 4.4, 8.68], [9.069, 5.628, 1.085], [6.562, 4.469, 8.483], [2.902, 7.93, 4.259], [8.391, 2.89, 1.59], [3.02, 0.105, 10.052], [5.584, 4.092, 5.984], [8.99, 0.604, 5.228], [5.977, 4.052, 1.437], [0.121, 0.753, 0.58], [0.31, 3.559, 6.394], [1.684, 2.115, 8.423], [3.987, 3.659, 10.054]], "Hf": [[3.049, 7.161, 9.663], [7.911, 8.65, 1.445], [8.664, 1.433, 8.651], [2.804, 1.618, 2.632], [0.362, 6.899, 6.653], [5.536, 7.345, 6.408]], "O": [[1.946, 3.193, 6.986], [9.134, 8.276, 3.097], [1.674, 1.316, 10.086], [5.682, 3.144, 7.484], [4.758, 0.936, 3.708], [1.117, 4.346, 4.867], [3.902, 4.008, 5.251], [9.056, 7.239, 0.402], [3.622, 0.197, 1.352], [3.54, 2.473, 8.892], [3.218, 5.201, 0.176], [7.849, 5.73, 8.829], [9.815, 7.744, 8.48], [7.973, 9.483, 5.166], [2.307, 1.544, 4.62], [6.722, 0.692, 8.045], [7.075, 8.665, 9.864], [7.712, 1.366, 4.15], [10.056, 4.985, 7.2], [2.976, 9.464, 5.158], [9.334, 3.252, 3.057], [1.549, 0.641, 7.398], [6.827, 3.934, 4.821], [0.112, 0.026, 4.56], [1.925, 6.826, 5.404], [5.548, 9.455, 6.076], [4.556, 7.679, 8.278], [1.448, 8.361, 3.169], [9.215, 2.011, 0.378], [4.232, 6.593, 4.908], [2.12, 9.093, 9.366], [10.275, 5.628, 2.419], [1.617, 6.514, 8.492], [1.426, 7.165, 0.647], [9.469, 2.527, 5.613], [4.54, 0.099, 9.1], [0.778, 8.883, 6.656], [10.115, 5.063, 10.111], [2.513, 5.889, 3.043], [8.877, 0.351, 6.98], [9.963, 10.382, 9.366], [7.917, 3.302, 8.684], [6.372, 10.003, 1.993], [7.202, 8.121, 7.422], [4.305, 8.201, 3.103], [7.759, 4.537, 1.295], [6.651, 7.125, 4.685], [5.851, 5.488, 7.071], [6.71, 2.452, 1.968], [10.312, 2.722, 8.304], [4.467, 8.342, 0.334], [4.138, 3.096, 1.391], [5.656, 4.205, 10.019], [1.926, 3.489, 2.4], [5.027, 5.201, 2.467], [6.707, 7.279, 2.102], [1.139, 0.668, 2.165], [9.471, 10.03, 1.538], [4.206, 1.364, 6.442], [9.315, 6.846, 5.43]]}}, "structure_relaxed_by_dft": {"cubic_cell_side_angstrom": 10.374, "positions_angstrom": {"Al": [[6.376, 1.063, 3.007], [2.745, 5.36, 4.831], [0.275, 6.754, 9.727], [4.732, 9.258, 1.798], [0.707, 9.548, 8.271], [0.123, 9.598, 2.96], [8.066, 7.481, 8.871], [5.515, 6.768, 3.322], [3.049, 2.557, 5.82], [0.483, 4.132, 3.235], [1.147, 6.864, 2.338], [1.48, 10.272, 5.728], [8.273, 7.843, 4.548], [3.308, 4.691, 1.947], [5.403, 8.908, 9.268], [8.213, 3.039, 4.488], [5.037, 1.527, 8.01], [4.412, 0.087, 5.245], [7.238, 9.784, 6.77], [9.287, 4.393, 8.68], [9.048, 5.639, 1.089], [6.548, 4.467, 8.476], [2.91, 7.924, 4.251], [8.38, 2.891, 1.589], [3.008, 0.116, 10.03], [5.572, 4.094, 5.981], [8.986, 0.603, 5.225], [5.971, 4.055, 1.439], [0.114, 0.76, 0.588], [0.305, 3.556, 6.4], [1.675, 2.11, 8.415], [3.975, 3.649, 10.046]], "Hf": [[3.054, 7.156, 9.652], [7.906, 8.651, 1.437], [8.646, 1.426, 8.648], [2.808, 1.615, 2.622], [0.374, 6.886, 6.645], [5.531, 7.341, 6.392]], "O": [[1.945, 3.19, 6.985], [9.157, 8.241, 3.073], [1.659, 1.322, 10.08], [5.657, 3.145, 7.48], [4.75, 0.936, 3.701], [1.11, 4.348, 4.872], [3.896, 4.004, 5.247], [9.048, 7.244, 0.383], [3.617, 0.19, 1.342], [3.531, 2.45, 8.891], [3.209, 5.195, 0.179], [7.84, 5.724, 8.825], [9.818, 7.749, 8.465], [7.982, 9.462, 5.154], [2.298, 1.538, 4.609], [6.71, 0.695, 8.029], [7.069, 8.659, 9.849], [7.703, 1.362, 4.146], [10.04, 4.984, 7.205], [2.979, 9.45, 5.161], [9.319, 3.245, 3.058], [1.537, 0.636, 7.397], [6.813, 3.93, 4.814], [0.119, 0.029, 4.555], [1.944, 6.824, 5.408], [5.555, 9.447, 6.065], [4.542, 7.673, 8.253], [1.462, 8.362, 3.168], [9.211, 2.029, 0.368], [4.244, 6.58, 4.895], [2.11, 9.085, 9.359], [10.259, 5.621, 2.417], [1.624, 6.499, 8.474], [1.425, 7.168, 0.651], [9.456, 2.52, 5.615], [4.528, 0.092, 9.08], [0.78, 8.869, 6.643], [10.098, 5.062, 10.106], [2.501, 5.887, 3.042], [8.881, 0.342, 6.979], [9.942, 10.362, 9.374], [7.899, 3.294, 8.671], [6.363, 9.994, 1.985], [7.201, 8.106, 7.415], [4.313, 8.192, 3.099], [7.748, 4.536, 1.296], [6.661, 7.112, 4.683], [5.846, 5.488, 7.071], [6.698, 2.447, 1.956], [10.294, 2.714, 8.287], [4.473, 8.322, 0.328], [4.126, 3.087, 1.398], [5.644, 4.203, 10.015], [1.92, 3.484, 2.407], [5.018, 5.198, 2.468], [6.72, 7.266, 2.109], [1.141, 0.656, 2.156], [9.421, 10.065, 1.568], [4.194, 1.361, 6.428], [9.325, 6.817, 5.399]]}}, "run_times": ["melt and quench on the learned potential PET-MAD-S 1.6, 6 runs (98 atoms): 6,262 to 6,915 s each on 4 vCPUs (AMD EPYC).", "r²SCAN+rVV10 relaxation in VASP, 6 runs (98 atoms): 182 to 388 s each on 16 vCPUs (AMD EPYC, Intel Xeon).", "r²SCAN response to a field in VASP, 4 runs (98 atoms): 482 to 893 s each on 16 vCPUs (AMD EPYC).", "r²SCAN+rVV10 force constants in VASP, 4 runs (98 atoms): 388 to 671 s each on 16 vCPUs (AMD EPYC, Intel Xeon).", "r²SCAN+rVV10 elastic constants in VASP, 6 runs (98 atoms): 420 to 745 s each on 16 vCPUs (AMD EPYC, Intel Xeon).", "HSE06 levels in VASP, 4 runs (98 atoms): 98 to 168 s each on 16 vCPUs (AMD EPYC, Intel Xeon).", "r²SCAN optical spectrum in VASP, 4 runs (98 atoms): 250 to 460 s each on 16 vCPUs (AMD EPYC)."]}